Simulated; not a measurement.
{"formula": "Sr2AuZn4Sn3", "space_group": "P-4m2", "property": "orbital make-up of the electronic states", "method": {"name": "r²SCAN, with Löwdin's projections of the states", "program": "our DFT code", "known_error": "In our tests on 61 crystals, our DFT code and VASP agreed within 0.05 eV on a centre and 1 point on a share nine times in ten, but another choice of orbitals often changes a share by 10 to 60% of itself, and typically moves a centre by 0.1 eV, or by 0.3 for an early metal's d and 0.7 for a metal's p."}, "notes": ["Our DFT code projects the states on free atoms' orbitals, made orthogonal by Löwdin's method, and our own script averages over energy, so counts and shares are approximate.", "A shell's centre is the mean energy of the middle 80% of its filled states, over all its element's atoms, and its marks are the means around their 10% and 90% points. Its count includes its share of the bonds, so a formally empty shell has one too.", "In our tests against measurement (in arXiv:1505.05245 and arXiv:2007.11150), r²SCAN put the d states of Zn and Cd 1.6 to 3.2 eV too high.", "Energies are from the Fermi level, and states are counted down to −12 eV, or −17 for Zn 3d, Sn 5s and Sn 5p. A shell may have gaps between its marks, so its centre is a mean and needn't be a level. Weight in a distant band can pull a mark far out, and the centre too.", "Densities of states are of both spins, and are converged to about 5%, except beside narrow peaks and in dips. Those at the Fermi level are averaged over about 0.1 eV, so beside a steep edge they take in its tail.", "The rest of the states lies in shells that aren't named, such as most elements' outer s, or in no orbital, as between the atoms. Most metals' empty p shells aren't projected on, so their neighbours' counts and shares take in part of that weight.", "The empty d shell of Sr is projected on for the shares, and not for the counts.", "The d shell of Sr is wide enough to take in part of the neighbours' states, so its weight at the Fermi level can be too high.", "These states are calculated without spin–orbit coupling, which would split Au 5d and Sn 5p.", "The remaining notes are on the crystal's structure and ground state.", "r²SCAN puts grey tin, the reference for Sn, about 0.1 eV per atom too far below white tin, the metal (against the real difference in Mehl et al., arXiv:2010.07168). So a metal's formation energy can be about 0.1 eV too high for each Sn atom, as our fit to measured intermetallics also finds, with a wide scatter. That changes its energy above the hull only where elemental Sn is a competing phase."], "structure": {"cell": {"a": 4.506, "c": 11.372}, "sites": [["Sr", "2g", 0, 0.5, 0.2457], ["Au", "1a", 0, 0, 0], ["Zn", "1c", 0.5, 0.5, 0.5], ["Zn", "1d", 0, 0, 0.5], ["Zn", "2g", 0, 0.5, 0.8693], ["Sn", "1b", 0.5, 0.5, 0], ["Sn", "2g", 0, 0.5, 0.6363]], "relaxed_in": "r²SCAN", "starting_structure": "a calculated one from the Alexandria database"}, "values": {"filled_shells": {"Au 5d": {"electrons_per_atom": 9.8, "centre_eV": -4.6, "lower_mark_eV": -5.8, "upper_mark_eV": -3.5}, "Zn 3d": {"electrons_per_atom": 10.0, "centre_eV": -7.68, "lower_mark_eV": -7.9, "upper_mark_eV": -7.4}, "Sn 5s": {"electrons_per_atom": 1.7, "centre_eV": -7.69, "lower_mark_eV": -9.5, "upper_mark_eV": -3.2}, "Sn 5p": {"electrons_per_atom": 4.0, "centre_eV": -2.67, "lower_mark_eV": -6.0, "upper_mark_eV": -0.7}}, "states_at_the_fermi_level_per_eV_per_atom": 0.27, "mean_states_per_eV_per_atom_in_ranges_from_the_fermi_level": {"−1.5 to 0 eV": 0.36, "−0.3 to 0 eV": 0.3, "0 to 0.3 eV": 0.31, "0 to 1.5 eV": 0.23}, "shares_at_the_fermi_level_percent": {"Sn 5p": 39, "Sr 4d": 24, "Au 5d": 2, "Sn 5s": 2, "Zn 3d": 1, "the rest": 31}, "states_at_the_fermi_level_per_eV_per_atom_of_its_element": {"Sr 4d": 0.32, "Au 5d": 0.061, "Zn 3d": 0.009, "Sn 5s": 0.02, "Sn 5p": 0.35}}, "ground_state": {"method": "r²SCAN", "program": "our DFT code", "energy_above_hull_meV_per_atom": 25, "magnetic_order": "none"}, "notes_on_the_results": {"notes": ["Within 1.5 eV of the Fermi level the density of states, per eV and atom and averaged over about 0.1 eV, is highest (0.44) at the lower end of that range. Within 1.5 eV of the Fermi level it is lowest (0.14) at +0.95 eV."]}, "run_times": {"this_property": ["Our DFT code, r²SCAN single point with density of states, 2 runs (10 atoms, 192 k-points, 1,350-point k-mesh for the density of states): 31 to 32 s each on 16 vCPUs (AMD EPYC).", "Of these, the runs added for the analysis of the shells (methods run: r²SCAN) used 8.5 vCPU-minutes.", "Of these, the runs added for the analysis of the Fermi level (methods run: r²SCAN) used 8.3 vCPU-minutes.", "A calculation may also rest on runs that weren't added for it."]}}